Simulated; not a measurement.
{"formula": "YbNi5Si3", "space_group": "Pnma", "property": "band gap", "method": {"name": "HSE06, without phonons or spin–orbit coupling", "program": "dft", "known_error": "In our tests HSE06 closed several narrow gaps, of up to 0.3 eV, and an optical one of 0.75 eV. A zero can also be false where the real crystal has a lower symmetry."}, "notes": ["The remaining notes are on the crystal's structure and ground state.", "r²SCAN binds trivalent Yb too weakly, by about 0.6 eV for each Yb atom beyond its usual error, and divalent YbCl₂ by 0.4, in our tests against measurement. It also puts Yb's filled 4f levels too high, which narrows the gap of a compound of divalent Yb or closes it."], "caution": "Some of these results are doubtful; see the notes after them.", "values": {"band_gap_eV": 0.0}, "structure": {"cell": {"a": 18.509, "b": 3.72, "c": 6.623}, "sites": [["Yb", "4c", 0.143, 0.25, 0.1237], ["Ni", "4c", 0.014, 0.25, 0.3834], ["Ni", "4c", 0.1156, 0.25, 0.6412], ["Ni", "4c", 0.294, 0.25, 0.9363], ["Ni", "4c", 0.2998, 0.25, 0.3176], ["Ni", "4c", 0.4953, 0.25, 0.6331], ["Si", "4c", 0.2387, 0.25, 0.6266], ["Si", "4c", 0.4146, 0.25, 0.916], ["Si", "4c", 0.4252, 0.25, 0.3464]], "relaxed_in": "r²SCAN", "starting_structure": "a calculated one from the Materials Project"}, "ground_state": {"method": "r²SCAN", "program": "dft", "energy_above_hull_meV_per_atom": 0, "band_gap_eV": 0.0, "band_gap_with_spin_orbit_eV": 0.0, "magnetic_order": "antiferromagnetic", "kind_of_order_is_decided_in_this_method": false}, "notes_on_the_results": {"notes": ["The moments change markedly in HSE06: one on Yb is 0.00 μB, against 0.35 μB in r²SCAN.", "The remaining notes are on the crystal's structure and ground state.", "The magnetic order is undecided, since the lowest states are too close to rank with confidence. DFT often gives a metal weak moments that the real one lacks, so this one's may not be real.", "Spin–orbit coupling takes the ground state's density of states at the Fermi level from 0.80 to 1.11 per eV per atom. So large a change may come from a sharp peak, and is then unreliable.", "Spin–orbit coupling takes the ground state's largest spin moment from 0.34 to 0.16 μB."]}, "run_times": {"this_property": ["HSE06 single point with band energies (72 atoms, 9 k-points, bands at 3 k-points, spin-polarised): 51 min on 32 vCPUs (Intel Xeon)."]}}